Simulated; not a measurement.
{"formula": "BaPtGe1.5Si1.5", "space_group": "I4mm", "property": "random alloy", "of": {"alloy": "BaPt(Ge1-xSix)3", "x": 0.5}, "method": {"name": "r²SCAN on a special quasirandom cell of 60 atoms, at 0 K and without the entropy of mixing", "program": "The DFT code, and icet 4.0 for the arrangement", "known_error": "We have no test on such alloys, and in our tests on eight alloys of two metals, the mixing energy missed the measured or fitted one by 17 meV per atom on average, and by 48 in Cu–Au."}, "notes": ["Neither end member was found to have moments, and the cell was calculated without spin.", "The distances are means over each shared site's 4 or 5 nearest atoms.", "Ge is spread evenly over 2 kinds of site, though real atoms may prefer one.", "The formation energy is relative to bcc Ba, fcc Pt, diamond Si and diamond Ge."], "values": {"mixing_energy_meV_per_atom": 3.2, "interaction_parameter_eV_per_shared_site": 0.022, "formation_energy_eV_per_atom": -0.657, "density_g_per_cm3": 7.76, "volume_Å3_per_atom": 20.69, "volume_above_vegards_law_percent": 0.0, "mean_nearest_neighbour_distances_Å": {"Pt–Ge": 2.56, "Pt–Si": 2.47, "Ge–Ge": 2.73, "Ge–Si": 2.69, "Si–Si": 2.62}}, "structure": {"cell": {"a": 4.513, "c": 10.159}, "sites": [["Ba", "2a", 0, 0, 0], ["Pt", "2a", 0, 0, 0.351], [{"Ge": 0.5, "Si": 0.5}, "2a", 0, 0, 0.6031], [{"Ge": 0.5, "Si": 0.5}, "4b", 0, 0.5, 0.2455]], "relaxed_in": "r²SCAN", "starting_structure": "one between the relaxed BaPtGe3 and BaPtSi3, both begun in the structure of BaPtGe3, which is a measured one from the Crystallography Open Database"}, "ground_state": {"method": "r²SCAN", "program": "dft", "energy_above_hull_meV_per_atom": 51}, "notes_on_the_results": {"notes": ["Among measured and predicted phases the hull is of BaPt2Si2 (C2/c), BaGe2 (Pnma), Ge and Si, and lies 48 meV per atom below the end members in this structure, from which the mixing energy is taken.", "The mixing energy takes the end members on the cell's own k-points, and would be 3.2 meV per atom with them on their usual meshes. In our tests on small cells of metals, the k-points left errors of up to 4 meV per atom in the mixing energy.", "The structure is the supercell's average, in BaPtGe3's symmetry, and the atoms lie up to 0.13 Å from its sites. A learned potential took the relaxation's first steps, and DFT finished it."]}, "run_times": {"this_property": ["r²SCAN single point, 4 runs (5 atoms): from 8 s (75 k-points, spin-polarised) to 14 s (864 k-points) on 4 vCPUs (AMD EPYC), summing to 41 s.", "r²SCAN relaxation (5 atoms, 400 k-points, 5 steps): 16 s on 4 vCPUs (AMD EPYC).", "r²SCAN single point with band energies (5 atoms, 400 k-points, bands at 199 k-points): 26 s on 4 vCPUs (AMD EPYC).", "r²SCAN single point with density of states (5 atoms, 243 k-points, 1,944-point k-mesh for the density of states): 21 s on 4 vCPUs (AMD EPYC).", "r²SCAN+SOC single point with density of states (5 atoms, 243 k-points, 1,944-point k-mesh for the density of states): 20 s on 16 vCPUs (AMD EPYC).", "The learned potential PET-MAD, first guess at the structure, which DFT may not use (5 atoms): 9 s on 4 vCPUs (AMD EPYC).", "r²SCAN single point, 6 runs (5 atoms): from 4 s (5×5×5 k-mesh, spin-polarised) to 19 s (960 k-points) on 4 vCPUs (AMD EPYC), summing to 55 s.", "r²SCAN single point (60 atoms, 80 k-points): 5.2 min on 16 vCPUs (Intel Xeon).", "r²SCAN relaxation (5 atoms, 400 k-points, 5 steps): 7 s on 4 vCPUs (AMD EPYC).", "r²SCAN relaxation (60 atoms, 36 k-points, 5 steps): 96 s on 16 vCPUs (AMD EPYC).", "r²SCAN single point with band energies (5 atoms, 512 k-points, bands at 199 k-points): 11 s on 4 vCPUs (AMD EPYC).", "The learned potential PET-MAD, relaxations of the shaken end members, with the choice of their supercell (60 atoms): 34 s on 4 vCPUs (AMD EPYC).", "icet and the learned potential PET-MAD, search for a special quasirandom structure, and its relaxation to start DFT from (60 atoms): 25 s on 4 vCPUs (AMD EPYC).", "Together these used 2.2 vCPU-hours.", "Of these, the runs added for a random alloy's supercell (methods run: r²SCAN, a learned potential) used 2.1 vCPU-hours.", "A calculation may also rest on runs that weren't added for it.", "Its runs, timed or not, include those on its pure end members."]}}